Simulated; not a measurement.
{"formula": "La4Te3S4", "space_group": "C2/m", "property": "lattice thermal conductivity", "of": {"temperature_K": 600}, "method": {"name": "the phonons' Boltzmann equation by relaxation times, with three-phonon and isotope scattering, and wave-like tunnelling between branches, on forces from r²SCAN+rVV10", "program": "The DFT code and phono3py 4.13, with our own scripts for the force constants", "known_error": "In our tests near 300 K, some in PBEsol, crystals that were too anharmonic for this method or had imaginary modes came out at 0.3 to 4 times the measured value."}, "notes": ["The crystal is taken as perfectly ordered, and any mixing of its elements on one kind of site, as in a solid solution, would usually lower the conductivity, and greatly if their masses differ widely.", "An element's sites are numbered in the order in which the structure lists them.", "Wavevectors q are in the reciprocal axes of the conventional cell.", "The values leave out spin–orbit coupling.", "The remaining notes are on the crystal's structure and ground state.", "The gap in r²SCAN+rVV10 is typically 20 to 30% too narrow, by our tests."], "caution": "Some of these results are doubtful; see the notes after them.", "values": {"conductivity_W_per_m_K": null}, "structure": {"cell": {"a": 7.026, "b": 14.578, "c": 7.009, "beta": 100.59}, "sites": [["La", "8j", 0.2425, 0.3416, 0.7464], ["Te", "2a", 0, 0, 0], ["Te", "4i", 0.3696, 0, 0.6298], ["S", "4g", 0, 0.2759, 0], ["S", "4h", 0, 0.2184, 0.5]], "relaxed_in": "r²SCAN+rVV10", "starting_structure": "a guess, made by putting other elements into another crystal's structure, and relaxing or resizing it with learned potentials"}, "ground_state": {"method": "r²SCAN+rVV10", "program": "dft", "energy_above_hull_meV_per_atom": 28, "magnetic_order": "none"}, "notes_on_the_results": {"notes": ["The conductivity isn't settled, since the fitted force constants give imaginary phonons, among them one of 8i cm⁻¹ at q = (2/3, 0, −1/3) (in the Brillouin zone of C2/m), with 100% of its kinetic energy on Te (98% on Te1), which may be the fit's error or a real instability.", "With the imaginary modes simply left out, phono3py gives 0.63 W/(m K) at 600 K, as a mean over directions, with principal values from 0.44 to 0.85. That is by relaxation times and tunnelling, and without four-phonon scattering. It may be far off, and counts as no value. In our test in DFT, five real crystals with modes of up to 110i cm⁻¹ came out at 0.3 to 1.9 times their measured conductivities.", "Its harmonic spectrum, by frozen waves, leaves it unsettled whether any mode is imaginary. The lowest came out at 3i cm⁻¹ at q = (1/2, 1/2, 1/2)."]}, "run_times": {"this_property": ["Drawing of randomly displaced supercells: 2 s on 4 vCPUs (AMD EPYC).", "r²SCAN+rVV10 single point, 132 runs: from 8 s (33 atoms, 2×2×2 k-mesh) to 39 s (55 atoms, 6 k-points) on 16 vCPUs, summing to 36 min.", "r²SCAN DFPT permittivity and Born charges with their ground state (11 atoms, 45 k-points, further k-points of its own for the field's response): 39 s on 16 vCPUs (AMD EPYC).", "phono3py, harmonic phonons, after a fit of force constants to given forces (11 atoms, 810 q-points): 66 s on 16 vCPUs (AMD EPYC).", "phono3py, phonon Boltzmann transport by relaxation times with three-phonon scattering, after a fit of force constants to given forces (11 atoms, 810 q-points): 4.0 min on 16 vCPUs (AMD EPYC).", "Together these used 11 vCPU-hours."]}}